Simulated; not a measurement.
{"formula": "Mg2Mn3O8", "space_group": "C2/m", "property": "electronic permittivity and Born charges", "method": {"name": "HSE06 perturbation theory, with the ions held, on the structure from r²SCAN+U (U = 1.7 eV on Mn), in its magnetic order and averaged over that order's domains", "program": "dft", "known_error": "In our tests of HSE06 on 15 magnetic insulators, beside four in which it gave no value or didn't finish, the electronic permittivity was typically 6% from the measured one, and no crystal's mean error was much over 10%, except in two compounds of Eu, whose values were 20 and 51% too high."}, "notes": ["The indices and the reflectance, at normal incidence, hold well below the gap and above the vibrations, and the polarisability is by Clausius and Mossotti's relation. A single permittivity is a mean over directions, and the single index and the reflectance follow from the mean electronic permittivity. The principal indices are listed lowest first, and the birefringence is their spread.", "Tensors have x along a and y in the plane of a and b, and a Born tensor is that of the atom at its site's listed position, with a row for each direction of the field. An element's sites are numbered in the structure's order.", "The structure's stability wasn't tested in HSE06.", "The remaining notes are on the crystal's structure and ground state.", "In our tests on oxides, the gap in r²SCAN with a U missed measured ones by 0.5 eV on average, and was about as often too wide as too narrow.", "r²SCAN+U can choose the wrong magnetic order, or give one to a crystal that really has none."], "values": {"electronic_permittivity": 5.02, "refractive_index": 2.24, "principal_refractive_indices": [1.905, 2.369, 2.409], "birefringence": 0.504, "reflectance_below_the_gap": 0.146, "electronic_polarisability_Å3_per_formula_unit": 18.0, "electronic_permittivity_tensor": [[3.79, 0, -0.55], [0, 5.8, 0], [-0.55, 0, 5.45]], "born_charges_e": [{"site": "Mg", "mean": 2.41, "tensor": [[2.99, 0, 0.32], [0, 1.99, 0], [0.46, 0, 2.24]]}, {"site": "Mn1", "mean": 3.97, "tensor": [[2.83, 0, -1.67], [0, 3.78, 0], [-2.47, 0, 5.3]]}, {"site": "Mn2", "mean": 3.98, "tensor": [[1.6, 0, -0.48], [0, 5.96, 0], [-0.09, 0, 4.38]]}, {"site": "O1", "mean": -2.19, "tensor": [[-1.14, 0, 0.36], [0, -2.74, 0], [0.27, 0, -2.69]]}, {"site": "O2", "mean": -2.05, "tensor": [[-1.59, 0, 0.45], [0, -3.45, 0], [0.45, 0, -1.13]]}, {"site": "O3", "mean": -2.07, "tensor": [[-1.64, -0.57, 0.09], [-0.7, -1.83, 0.36], [0.08, 0.49, -2.72]]}]}, "structure": {"cell": {"a": 10.092, "b": 5.678, "c": 4.829, "beta": 107.95}, "sites": [["Mg", "4i", 0.279, 0, 0.8577], ["Mn", "2a", 0, 0, 0], ["Mn", "4h", 0, 0.2604, 0.5], ["O", "4i", 0.1036, 0, 0.4016], ["O", "4i", 0.3932, 0, 0.5777], ["O", "8j", 0.1133, 0.2268, 0.8921]], "relaxed_in": "r²SCAN+U (U = 1.7 eV on Mn)", "starting_structure": "a calculated one from the Materials Project"}, "ground_state": {"method": "r²SCAN+U", "program": "dft", "energy_above_hull_meV_per_atom": 6, "magnetic_order": "antiferromagnetic"}, "notes_on_the_results": {"notes": ["The remaining notes are on the crystal's structure and ground state.", "The crystal lies 6 meV per atom above another structure of this formula, one built by analogy with a form of Ca₂Pt₃O₈, in space group R-3m."]}, "run_times": {"this_property": ["HSE06 single point (26 atoms, 18 k-points, spin-polarised): 29 s on 16 vCPUs (AMD EPYC).", "HSE06 DFPT permittivity and Born charges with their ground state (26 atoms, 18 k-points, further k-points of its own for the field's response, spin-polarised): 11 min on 32 vCPUs (Intel Xeon).", "Together these used 5.8 vCPU-hours."]}}